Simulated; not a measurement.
{"film": "amorphous In–Zn oxide (In:Zn = 1:5)", "defect": "one H in an oxygen vacancy", "method": "Plane-wave PAW DFT in VASP 6.6.1, with the potentials In_d, Ga_d_GW, Zn, O and H, at 450 eV, in a periodic amorphous cell of about 72 metal atoms, made self-consistent at the one k-point (¼, ¼, ¼). Each run begins with a rough one in PBEsol, which in a charged cell gives a BRMIX warning, as it starts from neutral atoms. Every run is a single point at a structure that r²SCAN relaxed in our DFT code, in a cell that a learned potential had quenched. A defect's structure is a minimum from a search about one site. It needn't be the lowest there, nor its charge the stable one. The cell has one defect for about 100 O, and a uniform background cancels any charge. Its O are matched to the perfect film's by the least movement, which also names any vacant site, and a distance from the defect is from the nearest of that site and its H. r²SCAN and LAK are meta-GGAs, and HSE06 is a screened hybrid. A quadrupole coupling, as NMR sees it, is C_Q = eQV_zz/h, where V_zz is the largest principal value in size of the electric field gradient at the nucleus, with the atoms at rest and no spin. η is that tensor's asymmetry, from 0 to 1, and near 1 the sign of C_Q means little. Q is 2.85783 for ²H, −25.58 for ¹⁷O, 772 for ¹¹⁵In, 107 for ⁷¹Ga and 122 for ⁶⁷Zn, in mb (Pyykkö, Mol. Phys. 116, 1328, 2018), the last good to 8%. The cores are frozen, so their polarisation is left out. The atoms described are any H, any hydroxyl's O, the nearest metal to any H on metal and, where electrons are trapped, the nearby metal or pair of metals whose spheres gain most s electrons in r²SCAN. Beside an H, those must also match the metals that hold the electrons in our DFT code. If that leaves no O or no metal, the most changed one is added, which is that within 4 Å whose 1s level the defect moves most, up or down. In, Ga and Zn count as bonded to O within 2.65, 2.35 and 2.5 Å, and to H within 2.45, 2.2 and 2.25, and H to O within 1.3.", "film's_making": "The film is modelled by 6 cubic, periodic and stoichiometric cells of 150 atoms, with no surface and no hydrogen of their own. A learned potential cooled each from a melt, at 30 K/ps from 1,900 to 700 K, at no pressure. Most compositions were cooled more slowly, but those like this one then tend to crystallise. 2 more of this film's cells were dropped for beginning to crystallise. r²SCAN relaxed the cells to zero pressure, though a cube keeps a shear stress of about 1 GPa, and aged them: it put a vacancy (neutral, and +2) or a proton at each O, or a hydride beside each metal atom, relaxed, undid that and relaxed again, and kept any form that was over 0.04 eV lower with no O–O or metal–metal bond. A wider search can still find lower ones. A sputtered or ALD film isn't made so, and its structure may differ.", "known_errors": "Against PySCF's r²SCAN with all electrons in 11 small molecules, the gradients at In, Ga and Zn were on average 10 to 12% too small with the usual potentials, and 2 to 4% with semicore ones, which free the next s and p shells. With either they were about 4% too small at O, and 3% too large at H. In four cells of amorphous InGaZnO₄, semicore potentials raised In's by 10%, Ga's by 9% and Zn's by 4%. No value here is corrected for that. In five defects' cells with the usual potentials, a cutoff of 600 eV or four k-points moved an element's in r²SCAN by under 1% on average. No larger cell was tried, and no second code has repeated a film.", "lab_check": "Against seven measured couplings of Zn, Ga and O in crystalline oxides and hydroxides, r²SCAN's median miss was 20%, which misses our bar of 15%, LAK's 20% and HSE06's 18%. r²SCAN's were 20 to 26% too small at three Ga, 43% at the one Zn, and up to 17% too large at three O. With semicore potentials, which we tried afterwards, its median miss was 18%. We found none at In or H, or in a film.", "series": "Quadrupole couplings: single H atoms in oxygen vacancies in amorphous In–Zn oxide (In:Zn = 1:5)", "cell": {"name": "cell 6, site 120", "atoms_with_no_defect": "In12 Zn60 O78", "side_Å": 12.22, "film's_density_g/cm³": 5.92}, "charge": "−1", "hydrogen_is": "H on metal", "metals_about_the_vacant_site_in_the_perfect_film": "Zn4", "atoms_within_4_Å_of_the_defect_or_described_below,_by_their_numbers_in_this_cell,_xyz_in_Å": "the vacant site: -0.50 -3.85 0.74; H 149: 0.00 0.00 0.00; Zn 42: -0.78 1.00 -0.99; Zn 41: 0.05 -0.73 1.51; In 4: 1.40 -3.64 0.52; Zn 65: -1.66 -2.44 -0.01; Zn 60: 0.08 -4.58 2.49; Zn 33: -1.07 -5.73 0.16; Zn 38: 1.68 -1.09 -0.70; O 106: -2.58 -4.14 0.42; O 101: 0.09 -2.38 -0.87; O 133: 2.18 0.82 -0.91; O 135: 0.41 0.84 2.60; O 121: -2.60 0.99 -0.13; O 117: 1.75 -1.64 1.42; O 138: -0.73 5.83 1.98; O 111: -1.72 -1.49 1.84; O 145: 0.57 -5.98 -0.96; Zn 53: -0.58 -1.43 -2.52; O 77: -0.39 2.89 -0.51; O 140: -1.53 -4.08 3.52; O 80: -0.87 0.57 -2.88; Zn 19: 1.64 2.58 -0.35; In 5: -3.24 -4.32 2.42; Zn 56: -2.87 0.15 1.60; O 87: -2.52 -1.56 -1.60; O 90: 1.75 -1.24 -2.81; Zn 20: -0.75 2.31 2.58; Zn 13: -1.59 -2.16 3.74; O 107: -1.43 -4.31 -2.86; Zn 64: 2.52 0.73 2.68; O 78: 1.27 -4.29 4.06; O 147: 3.08 -5.09 1.27; O 84: 2.88 -2.89 -0.83; Zn 54: 2.33 5.87 -0.08; O 98: -2.54 5.35 -0.59; Zn 40: 2.54 0.62 -2.89", "about_this_form": ["In r²SCAN this form's highest filled level lies over the conduction edge or within 0.3 eV of it, so in a larger cell the band may take its electrons.", "Its H is bonded as at charge +1, and metals nearby trap the two further electrons. Except in Ga-rich films with no In, such forms nearly always lie over their site's form at +1 in HSE06, even with the Fermi level at the conduction edge."], "nuclei": [{"nucleus": "²H of atom 149", "is": "an H on metal", "neighbours_(and_how_many_O_each_metal_has)": "Zn at 1.61 Å (3 O), Zn at 1.68 Å (3 O), Zn at 2.13 Å (5 O); nearest O at 2.50 and 2.54 Å", "C_Q_MHz": {"r²SCAN": 0.088, "LAK": 0.09, "HSE06": 0.091}, "η": {"r²SCAN": 0.28, "LAK": 0.28, "HSE06": 0.28}}, {"nucleus": "¹⁷O of atom 101", "is": "the most changed O within 4 Å", "neighbours_(and_how_many_O_each_metal_has)": "Zn at 1.95 Å (4 O), Zn at 2.02 Å (5 O), Zn at 2.06 Å (5 O), In at 2.29 Å (4 O)", "from_the_defect_Å": 2.26, "in_the_perfect_film": "Zn at 1.96 Å (4 O), Zn at 1.99 Å (4 O), Zn at 2.01 Å (4 O), Zn at 2.09 Å (4 O)", "moved_from_there_Å": 1.47, "in_the_perfect_film_in_r²SCAN": {"C_Q_MHz": 2.33, "η": 0.53}, "C_Q_MHz": {"r²SCAN": 3.36, "LAK": 3.12, "HSE06": 3.41}, "η": {"r²SCAN": 0.22, "LAK": 0.21, "HSE06": 0.18}}, {"nucleus": "⁶⁷Zn of atom 42", "is": "the nearest metal to an H on metal", "neighbours": "O at 1.94, 2.00 and 2.02 Å; H at 1.61 Å; nearest metal In at 2.85 Å", "from_the_defect_Å": 1.61, "in_the_perfect_film": "O at 1.96, 1.97, 1.99 and 2.06 Å; nearest metal Zn at 2.64 Å", "moved_from_there_Å": 0.24, "in_the_perfect_film_in_r²SCAN": {"C_Q_MHz": 19.9, "η": 0.82}, "C_Q_MHz": {"r²SCAN": 11.0, "LAK": 11.5, "HSE06": 11.5}, "η": {"r²SCAN": 0.87, "LAK": 0.85, "HSE06": 0.87}}, {"nucleus": "¹¹⁵In of atom 4", "is": "a metal with a share of the trapped electrons", "neighbours": "O at 2.13, 2.22, 2.29 and 2.34 Å; nearest metal Zn at 2.55 Å", "from_the_defect_Å": 1.93, "in_the_perfect_film": "O at 2.07, 2.12, 2.14, 2.18 and 2.26 Å; nearest metal Zn at 2.90 Å", "moved_from_there_Å": 0.2, "s_electrons_gained_in_r²SCAN": 0.15, "in_the_perfect_film_in_r²SCAN": {"C_Q_MHz": -156, "η": 0.82}, "C_Q_MHz": {"r²SCAN": -374, "LAK": -391, "HSE06": -401}, "η": {"r²SCAN": 0.48, "LAK": 0.45, "HSE06": 0.47}}, {"nucleus": "⁶⁷Zn of atom 60", "is": "a metal with a share of the trapped electrons", "neighbours": "O at 1.97, 2.00 and 2.05 Å; nearest metal In at 2.55 Å", "from_the_defect_Å": 1.98, "in_the_perfect_film": "O at 1.92, 1.95, 1.99 and 2.00 Å; nearest metal Zn at 2.73 Å", "moved_from_there_Å": 0.26, "s_electrons_gained_in_r²SCAN": 0.06, "in_the_perfect_film_in_r²SCAN": {"C_Q_MHz": -14.9, "η": 0.51}, "C_Q_MHz": {"r²SCAN": 19.7, "LAK": 20.3, "HSE06": 20.4}, "η": {"r²SCAN": 0.32, "LAK": 0.41, "HSE06": 0.38}}], "other_atoms_within_4_Å": {"columns": "the atom (and its neighbours), its distance from the defect in Å, C_Q in MHz in the perfect film in r²SCAN, the same here in r²SCAN, LAK and HSE06, and η here in r²SCAN", "rows": ["Zn 41 (3 O and 1 H, was 4 O) 1.68 14.2 13.5 13.3 13.6 0.65", "Zn 65 (4 O) 1.98 -12.8 -15.8 -16.0 -16.1 0.68", "Zn 33 (4 O) 2.05 20.7 17.0 17.3 17.3 0.04", "Zn 38 (5 O and 1 H, was 4 O) 2.13 18.9 -17.3 -17.8 -17.9 0.86", "O 106 (InZn3) 2.13 2.52 1.97 1.86 2.07 0.86", "O 133 (Zn4) 2.50 -2.63 2.75 2.72 -2.74 0.95", "O 135 (Zn4) 2.76 2.95 -2.15 -2.06 -2.19 0.70", "O 121 (InZn3) 2.79 -1.59 -2.20 -2.09 -2.30 0.89", "O 117 (InZn3, was In2Zn2) 2.79 2.83 -2.78 -2.67 -2.88 0.30", "O 138 (Zn4) 2.83 1.37 2.41 2.24 2.46 0.55", "O 111 (Zn4) 2.88 2.72 -1.65 -1.57 -1.67 0.82", "O 145 (Zn4, was InZn3) 2.93 -1.77 -1.68 -1.65 -1.70 0.54", "Zn 53 (5 O, was 4 O) 2.96 -15.8 -15.7 -16.1 -16.3 0.88", "O 77 (InZn3) 2.96 2.08 3.37 3.11 3.56 0.25", "O 140 (InZn3) 2.97 -3.51 -3.08 -2.94 -3.30 0.29", "O 80 (Zn4) 3.06 -3.26 -2.90 -2.74 -2.98 0.71", "Zn 19 (4 O) 3.08 -24.3 -26.8 -27.2 -28.2 0.42", "In 5 (4 O) 3.25 251 164 162 174 0.48", "Zn 56 (4 O) 3.29 14.7 15.6 16.0 16.0 0.96", "O 87 (Zn4) 3.36 -2.07 -2.07 -2.00 -2.11 0.69", "O 90 (Zn5, was Zn4) 3.53 -4.28 -2.70 -2.61 -2.77 0.09", "Zn 20 (3 O) 3.54 51.4 50.3 51.1 51.3 0.53", "Zn 13 (4 O) 3.62 12.4 -11.1 -11.3 -11.5 0.49", "O 107 (InZn3) 3.75 2.27 2.92 2.73 3.01 0.48", "Zn 64 (4 O, was 5 O) 3.75 9.0 20.2 20.7 20.5 0.41", "O 78 (In2Zn2, was In2Zn) 3.79 3.42 2.49 2.35 2.76 0.92", "O 147 (In2Zn2) 3.82 -2.56 -2.81 -2.68 -2.93 0.98", "O 84 (In2Zn2) 3.84 -2.54 -2.83 -2.64 -3.07 0.40", "Zn 54 (4 O) 3.86 12.2 -8.0 -8.2 -8.3 0.41", "O 98 (In2Zn2) 3.88 1.70 -1.85 -1.72 -2.02 0.85", "Zn 40 (4 O) 3.90 -19.6 32.9 33.8 33.2 0.08"]}, "run_times": ["r²SCAN ground state, with core levels and field gradients, in VASP, 2 runs (150 atoms): 468 to 516 s each on 16 vCPUs (AMD EPYC).", "LAK ground state, with core levels and field gradients, in VASP (150 atoms): 661 s on 16 vCPUs (Intel Xeon).", "HSE06 ground state, with core levels and field gradients, in VASP (150 atoms): 2,200 s on 16 vCPUs (AMD EPYC)."]}